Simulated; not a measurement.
{"formula": "Mo3Al", "space_group": "Pm-3n", "property": "formation and cohesive energy", "units": {"formation energy": "eV per atom", "cohesive energy": "eV per atom"}, "notes": ["These energies are for 0 K, without zero-point motion, and without spin–orbit coupling unless their method names it.", "The starting structure is a calculated one from the Materials Project, with 8 atoms in the primitive cell.", "A method without structure_from relaxed the crystal itself. Its time sums all of its runs on this crystal, with any search of magnetic orders. A method with structure_from starts from that ground state, whose runs its time leaves out, and so does one with relaxed_again_from, which then relaxes the crystal by its own method. Runs on elements and free atoms, which many crystals share, are mostly left out too. Machines differ, so like runs' times can differ severalfold. K-points are counted before symmetry."], "calculated": {"learned potentials": [{"method": "MACE-MPA-0 (a learned potential that was trained on PBE), at its own relaxed structure and not DFT's", "program": "UPET 0.3.1; MACE 0.3.16; ASE 3.30", "values": {"formation energy": -0.245}, "vCPU_hours": 0.33, "longest_run": "The learned potentials MACE-MPA-0, PET-MAD, PET-OMat and PET-OMATPES, relaxation in each (16 atoms): 44 s on 4 vCPUs (AMD EPYC)", "time_is_shared_with": ["PET-MAD", "PET-OMATPES", "PET-OMat"]}, {"method": "PET-MAD (a learned potential that was trained on r²SCAN), at its own relaxed structure and not DFT's", "program": "UPET 0.3.1; MACE 0.3.16; ASE 3.30", "values": {"formation energy": -0.249}, "vCPU_hours": 0.33, "longest_run": "The learned potentials MACE-MPA-0, PET-MAD, PET-OMat and PET-OMATPES, relaxation in each (16 atoms): 44 s on 4 vCPUs (AMD EPYC)", "time_is_shared_with": ["PET-OMATPES", "PET-OMat", "MACE-MPA-0"]}, {"method": "PET-OMat (a learned potential that was trained on PBE), at its own relaxed structure and not DFT's", "program": "UPET 0.3.1; MACE 0.3.16; ASE 3.30", "values": {"formation energy": -0.208}, "vCPU_hours": 0.33, "longest_run": "The learned potentials MACE-MPA-0, PET-MAD, PET-OMat and PET-OMATPES, relaxation in each (16 atoms): 44 s on 4 vCPUs (AMD EPYC)", "time_is_shared_with": ["PET-MAD", "PET-OMATPES", "MACE-MPA-0"]}, {"method": "PET-OMATPES (a learned potential that was trained on r²SCAN), at its own relaxed structure and not DFT's", "program": "UPET 0.3.1; MACE 0.3.16; ASE 3.30", "values": {"formation energy": -0.237}, "vCPU_hours": 0.33, "longest_run": "The learned potentials MACE-MPA-0, PET-MAD, PET-OMat and PET-OMATPES, relaxation in each (16 atoms): 44 s on 4 vCPUs (AMD EPYC)", "time_is_shared_with": ["PET-MAD", "PET-OMat", "MACE-MPA-0"]}], "the local density approximation": [{"method": "LDA", "program": "our DFT code", "notes": ["Its PAW files were made for PBE, and in tests two programs' LDA formation energies typically differed by 0.01 eV per atom, and by 0.02 in oxides."], "values": {"formation energy": -0.254}, "vCPU_hours": 0.076, "longest_run": "Our DFT code, LDA relaxation (8 atoms, 500 k-points, 5 steps): 13 s on 4 vCPUs (Intel Xeon)"}], "GGAs": [{"method": "AM05", "program": "VASP 6.6.1", "values": {"formation energy": -0.241}}, {"method": "BLYP", "program": "our DFT code", "values": {"formation energy": -0.232}, "vCPU_hours": 0.084, "longest_run": "Our DFT code, BLYP single point with band energies (8 atoms, 500 k-points, bands at 100 k-points): 18 s on 4 vCPUs (Intel Xeon)"}, {"method": "PBE", "program": "VASP 6.6.1", "values": {"formation energy": -0.237}}, {"method": "PBE", "program": "our DFT code", "values": {"formation energy": -0.237}, "vCPU_hours": 0.086, "longest_run": "Our DFT code, PBE relaxation (8 atoms, 500 k-points, 5 steps): 15 s on 4 vCPUs (Intel Xeon)"}, {"method": "PBEsol", "program": "our DFT code", "values": {"formation energy": -0.24}, "vCPU_hours": 0.074, "longest_run": "Our DFT code, PBEsol relaxation (8 atoms, 500 k-points, 5 steps): 13 s on 4 vCPUs (Intel Xeon)"}, {"method": "PBEsol", "program": "VASP 6.6.1", "values": {"formation energy": -0.239}}, {"method": "revPBE", "program": "our DFT code", "values": {"formation energy": -0.233}, "vCPU_hours": 0.077, "longest_run": "Our DFT code, revPBE single point with band energies (8 atoms, 500 k-points, bands at 100 k-points): 17 s on 4 vCPUs (Intel Xeon)"}, {"method": "RPBE", "program": "our DFT code", "values": {"formation energy": -0.232}, "vCPU_hours": 0.078, "longest_run": "Our DFT code, RPBE relaxation (8 atoms, 500 k-points, 5 steps): 14 s on 4 vCPUs (Intel Xeon)"}], "GGAs with dispersion forces": [{"method": "BEEF-vdW", "program": "VASP 6.6.1", "values": {"formation energy": -0.239}}, {"method": "optB86b-vdW", "program": "VASP 6.6.1", "values": {"formation energy": -0.227}}, {"method": "optB88-vdW", "program": "VASP 6.6.1", "values": {"formation energy": -0.229}}, {"method": "PBE+D3", "program": "our DFT code", "values": {"formation energy": -0.249}, "vCPU_hours": 0.08, "longest_run": "Our DFT code, PBE+D3 relaxation (8 atoms, 500 k-points, 5 steps): 15 s on 4 vCPUs (Intel Xeon)"}, {"method": "rev-vdW-DF2", "program": "VASP 6.6.1", "values": {"formation energy": -0.228}}, {"method": "revPBE+D3", "program": "our DFT code", "values": {"formation energy": -0.259}, "vCPU_hours": 0.077, "longest_run": "Our DFT code, revPBE+D3 single point with band energies (8 atoms, 500 k-points, bands at 85 k-points): 15 s on 4 vCPUs (Intel Xeon)"}, {"method": "rVV10", "program": "VASP 6.6.1", "values": {"formation energy": -0.224}}, {"method": "vdW-DF-cx", "program": "VASP 6.6.1", "values": {"formation energy": -0.226}}, {"method": "vdW-DF2", "program": "VASP 6.6.1", "values": {"formation energy": -0.224}}, {"method": "vdW-DF3-opt2", "program": "VASP 6.6.1", "values": {"formation energy": -0.229}}, {"method": "BEEF-vdW, with its ensemble's spread", "program": "VASP 6.6.1", "relaxed_again_from": "r²SCAN", "uncertainty_of_the_calculation": {"formation energy": 0.03}, "values": {"formation energy": -0.239}}], "meta-GGAs": [{"method": "LAK", "program": "VASP 6.6.1", "values": {"formation energy": -0.261}}, {"method": "MS2", "program": "VASP 6.6.1", "values": {"formation energy": -0.218}}, {"method": "OFR2", "program": "VASP 6.6.1", "notes": ["In our tests this functional took one or more elements, which it isn't run on, to energies that seem too low by over 0.1 eV per atom. A compound could do the same."], "values": {"formation energy": -0.24}}, {"method": "revTPSS", "program": "VASP 6.6.1", "notes": ["In our tests this functional took one or more elements, which it isn't run on, to energies that seem too low by over 0.1 eV per atom. A compound could do the same."], "values": {"formation energy": -0.23}}, {"method": "r²SCAN", "program": "our DFT code", "values": {"formation energy": -0.257, "cohesive energy": 5.38}, "vCPU_hours": 0.046, "longest_run": "Our DFT code, r²SCAN relaxation (8 atoms, 500 k-points, 5 steps): 7 s on 4 vCPUs (AMD EPYC)"}, {"method": "r²SCAN", "program": "VASP 6.6.1", "values": {"formation energy": -0.26, "cohesive energy": 5.37}}, {"method": "r²SCAN", "program": "ABINIT 10.8.3", "values": {"formation energy": -0.258}}, {"method": "r²SCAN+D3", "program": "our DFT code", "values": {"formation energy": -0.263}, "vCPU_hours": 0.086, "longest_run": "Our DFT code, r²SCAN+D3 single point with band energies (8 atoms, 500 k-points, bands at 100 k-points): 16 s on 4 vCPUs (Intel Xeon)"}, {"method": "r²SCAN+D4", "program": "our DFT code", "values": {"formation energy": -0.263}, "vCPU_hours": 0.086, "longest_run": "Our DFT code, r²SCAN+D4 single point with band energies (8 atoms, 500 k-points, bands at 100 k-points): 16 s on 4 vCPUs (Intel Xeon)"}, {"method": "r²SCAN+rVV10", "program": "our DFT code", "values": {"formation energy": -0.249, "cohesive energy": 5.69}, "vCPU_hours": 0.097, "longest_run": "Our DFT code, r²SCAN+rVV10 single point with band energies (8 atoms, 500 k-points, bands at 100 k-points): 19 s on 4 vCPUs (Intel Xeon)"}, {"method": "r²SCAN-L", "program": "VASP 6.6.1", "notes": ["In our tests this functional took one or more elements, which it isn't run on, to energies that seem too low by over 0.1 eV per atom. A compound could do the same."], "values": {"formation energy": -0.25}}, {"method": "SCAN", "program": "VASP 6.6.1", "values": {"formation energy": -0.261}}], "hybrid functionals": [{"method": "B3LYP", "program": "our DFT code", "values": {"formation energy": -0.261}, "vCPU_hours": 0.79, "longest_run": "Our DFT code, B3LYP relaxation (8 atoms, 5×5×5 k-mesh, 5 steps): 56 s on 16 vCPUs (AMD EPYC)"}, {"method": "HSE06", "program": "our DFT code", "values": {"formation energy": -0.247}, "vCPU_hours": 0.7, "longest_run": "Our DFT code, HSE06 single point (8 atoms, 5×5×5 k-mesh, spin-polarised): 50 s on 16 vCPUs (AMD EPYC)"}, {"method": "HSE06", "program": "VASP 6.6.1", "values": {"formation energy": -0.255}}, {"method": "HSE06+D3", "program": "our DFT code", "values": {"formation energy": -0.266}, "vCPU_hours": 1.1, "longest_run": "Our DFT code, HSE06+D3 relaxation (8 atoms, 5×5×5 k-mesh, 6 steps): 94 s on 16 vCPUs (Intel Xeon)"}, {"method": "HSEsol", "program": "our DFT code", "values": {"formation energy": -0.252}, "vCPU_hours": 0.8, "longest_run": "Our DFT code, HSEsol relaxation (8 atoms, 5×5×5 k-mesh, 5 steps): 96 s on 16 vCPUs (AMD EPYC)"}, {"method": "PBE0", "program": "our DFT code", "values": {"formation energy": -0.259}, "vCPU_hours": 1.1, "longest_run": "Our DFT code, PBE0 relaxation (8 atoms, 5×5×5 k-mesh, 5 steps): 90 s on 16 vCPUs (Intel Xeon)"}, {"method": "r²SCAN0", "program": "our DFT code", "values": {"formation energy": -0.27}, "vCPU_hours": 1.1, "longest_run": "Our DFT code, r²SCAN0 single point (8 atoms, 5×5×5 k-mesh, spin-polarised): 76 s on 16 vCPUs (AMD EPYC)"}, {"method": "r²SCANh", "program": "our DFT code", "values": {"formation energy": -0.265}, "vCPU_hours": 0.78, "longest_run": "Our DFT code, r²SCANh single point (8 atoms, 5×5×5 k-mesh, spin-polarised): 55 s on 16 vCPUs (AMD EPYC)"}], "the RPA": [{"method": "RPA", "program": "VASP 6.6.1", "structure_from": "r²SCAN", "uncertainty_of_the_calculation": {"formation energy": 0.03, "cohesive energy": 0.09}, "notes": ["The RPA's orbitals, r²SCAN's and not PBEsol's, were chosen here partly because they matched measured energies and volumes slightly better, in tests that may have included this crystal."], "values": {"formation energy": -0.24, "cohesive energy": 5.8}}]}, "without_a_value": [{"methods": ["PBE+U in our DFT code"], "why": "Our set-up doesn't run it: PBE+U's Hubbard U and elements' energies were fitted to oxides, and don't hold in an alloy."}, {"methods": ["AFQMC on cohesion, on r²SCAN in our DFT code"], "why": "Our set-up doesn't run it: As it's set up here, AFQMC walks closed shells at one k-point, so it takes only an insulator without moments, and this crystal isn't one."}, {"methods": ["diffusion Monte Carlo on cohesion, on r²SCAN in our DFT code"], "why": "Our set-up doesn't run it: As it's set up here, diffusion Monte Carlo takes only an insulator without moments, and this crystal isn't one."}]}